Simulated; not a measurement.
{"formula": "ZrTi2Ru", "space_group": "P4/mmm", "property": "optical response and colour of a metal", "method": {"name": "r²SCAN", "program": "dft", "known_error": "In our tests on 21 metals, its reflectance near 633 nm missed the measured one by 4 percentage points in the median, but by 19 to 28 in copper, TiN and AuAl₂, and in an earlier test by 38 in VN."}, "notes": ["The spectrum is that of independent particles, without local fields or spin–orbit coupling. The free electrons' damping isn't calculated, but taken as 0.1 eV. The transitions between bands are smeared by 0.1 eV, and their lifetimes, which would smooth peaks and dips, are left out.", "A reflectance is a flat surface's at normal incidence, and the colour is that of its mirror reflection in daylight. They and ε are means over polarisations. The film is free-standing and has that mean ε, and the sunlight is AM1.5G. The sphere is far smaller than the wavelength, and a value for a range is a mean over photon energy. The dip is the lowest clear local minimum from 390 to 750 nm, and its place is only rough.", "The lowest plasmon is taken as the first energy at which ε₁ rises through zero with an ε₂ under 2, or under 5 if that zero is sharp. The strongest peak of energy loss can lie far higher. Over 8 eV ε₁ often grazes zero, so the plasmon can be many eV wide, and another zero could have counted. Its energy hasn't been tested against measurement."], "structure": {"cell": {"a": 3.104, "c": 7.104}, "sites": [["Zr", "1a", 0, 0, 0], ["Ti", "2h", 0.5, 0.5, 0.2899], ["Ru", "1b", 0, 0, 0.5]], "relaxed_in": "r²SCAN", "starting_structure": "a calculated one from the Alexandria database"}, "values": {"unscreened_plasma_energy_of_free_electrons_eV": 4.39, "least_unscreened_plasma_energy_over_polarisations_eV": 3.67, "polarisation_of_plasmon_and_onset": "across c", "lowest_plasmon_eV": 9.96, "interband_onset_eV": null, "reflectance_percent": {"450 nm": 58, "550 nm": 54, "633 nm": 59, "650 nm": 59}, "permittivity_at_633_nm": {"ε1": 0.41, "ε2": 29}, "dip_in_reflectance": {"wavelength_nm": 400, "reflectance_percent": 54}, "interband_ε2": {"0.5 eV": 58, "0.75 eV": 41, "1 eV": 32, "1.25 eV": 33, "1.5 eV": 35, "2 eV": 27, "3 eV": 20, "5 eV": 9.0}, "colour_CIELAB": {"L*": 80, "a*": 3, "b*": -1, "C*": 3}, "sunlight_absorbed_by_an_opaque_piece_percent": 40, "daylight_through_a_10_nm_film_percent": 17, "width_of_hyperbolic_range_eV": 0.0, "absorption_of_a_small_sphere_in_water_um2_per_um3": {"400 to 700 nm": 11, "700 to 1350 nm": 4.0}, "mean_interband_ε2_from_800_to_2500_nm": 37}, "ground_state": {"method": "r²SCAN", "program": "dft", "energy_above_hull_meV_per_atom": 63, "magnetic_order": "none"}, "notes_on_the_results": {"notes": ["The free electrons' plasma energy is 4.39 eV (4.7 across c and 3.7 along c). The plasmon is given for light polarised across c, where the crystal conducts best. That polarisation's ε₁ first rises through zero at 1.03 eV, but with an ε₂ of 28 that is too damped to count as a plasmon. The lowest zero that is sharp, or has little loss, is the plasmon at 9.96 eV.", "For light polarised across c, the ε₂ of the transitions between bands is already over 1 at 0.3 eV, the lowest energy that is looked at, so no onset is given. A clear window, in which it stays under 1 just above the plasmon, is looked for only where the plasmon lies under 5 eV.", "At 633 nm, by axis, ε is 1.7 + 29i across c and −2.2 + 28i along c.", "The absorption of a small sphere of it in water has no strong, clear peak between 0.5 and 5 eV, but rises to 42 μm² per μm³ by 5 eV. The sphere's plasmon needs ε₁ near −3.5 and a small ε₂.", "From 2.73 eV to 3.35 eV, ε₁ is negative for one polarisation and positive for another, and that is the widest of several such stretches. But to count as hyperbolic it has to be larger in size than ε₂ in both, and no such range is 0.05 eV wide. Within that stretch it comes nearest at 3.01 eV, where ε is −2.6 + 20i across c and 2.4 + 19i along c."]}, "run_times": {"this_property": ["r²SCAN single point with independent-particle optics (4 atoms, 800 k-points, 400-point k-mesh for the optics, 68 bands, k·p interpolation between the k-points): 30 s on 4 vCPUs (AMD EPYC)."]}}